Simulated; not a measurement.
{"material": "amorphous Sn₀.₆Nb₀.₄O₂.₂ on monolayer WS₂", "family": "amorphous insulators on monolayer channels", "design": {"channel": "WS2", "host": "Sn", "guest": "Nb", "share": 0.4, "nitrogen": 0}, "what": "one periodic stack of amorphous Sn₀.₆Nb₀.₄O₂.₂ and monolayer WS₂, with two interfaces", "formula": "Nb14Sn21W12H8O81S24", "method": "A stack is periodic, with one perfect trigonal prismatic sheet of 12 formula units between the two faces of a film of the insulator. The film was melted and quenched alone by the learned potential PET-MAD, with every mass set to 25 u, and four hydrogens on each face, which extra anions balance (two H₂O in an oxide). Restraints kept it within 21 Å, the anions apart, and each hydrogen on an anion near its face. That potential, with D3's dispersion, laid the sheet on the film and set the stack's height. Then r²SCAN+rVV10 relaxed its atoms for up to about eight steps at Γ, and r²SCAN at one other k-point lined up the sheet and the film's middle by the potentials at their atoms. The insulator's edges are medians over 6 cells of the glass alone, which PET-MAD quenched and r²SCAN relaxed. They are from PBE0 with 1/ε∞ of exact exchange, in one snapshot of PET-MAD's zero-point and 300 K vibrations. The sheet is cut from the 2H crystal, as r²SCAN+rVV10 relaxes that. Its edges are the free sheet's in HSE06, each moved as spin–orbit coupling moves r²SCAN's. The code is our DFT code, but for the crystal, the spin–orbit shifts and the glass's ε∞, which are VASP's.", "check_against_measurements": {"summary": "This method failed its check, against 20 barriers for holes by photoemission on MoS₂ and WS₂ of one or more layers. A change of insulator was 1.31 eV off (root mean square), where 0.5 was allowed and predicting no change gives 1.28. The values were 1.0 eV off, and the worst, one each of TiO₂ and ZnO, 2.5 eV. Three changes of channel on silica were 0.95 eV off, against 0.57. Six conduction edges by internal photoemission were from 0.4 eV too low to 1.4 eV too high. These figures are from before hydrogen was tethered to the anions in the melt. The channel's gap, which the barrier for electrons subtracts, is unchecked, as are the density, the permittivity and the bonds.", "properties": {}}, "caveats": ["The barriers rest on the dipoles of the film's faces, which the potential and the assumed amount of hydrogen set, and the standard errors leave that out. The potential feels no long-range field, and nothing keeps a film unpolarised. So a stack's barriers are for the film's middle, between faces whose own can differ by 2 eV. An insulator that is grown on a sheet may meet it quite differently, and its screening of the sheet's gap isn't included.", "A stack has a gap if r²SCAN gives it over 0.3 eV at its one k-point. The others are averaged in, and the mean is unsound if they are the majority.", "By our own rule, a cell is partly crystallised if its cations' strongest Bragg peak is over half a perfect crystal's. Glassy ones have 0.15 to 0.4 of it, and some lie between.", "The hybrid's gaps of these glasses can miss those of real films by about 2 eV either way. Silica's is 9.9 eV against a measured 8.9 (Afanas'ev and Stesmans, 2000).", "The quick quench leaves defects in some films, such as molecules of water, or silicon with under four anions."], "this_stack": {"electron_barrier_ev": -0.53, "hole_barrier_ev": 2.764, "r2scan_gap_at_one_k_point_ev": 1.475}, "mean_of_all_stacks": {"electron_barrier_ev": -0.591, "hole_barrier_ev": 2.825, "percent_with_a_gap": 87.5}, "partly_crystallised": false, "strongest_bragg_peak_of_the_cations": 0.395, "closest_pair_across_without_hydrogen": {"atoms": "S–O", "angstrom": 2.88}, "hydrogens_on_no_anion": 0, "oxygens_with_two_or_more_hydrogens": 0, "quench_ps": 15.0, "structure_from_learned_potential": {"lattice_angstrom": [[10.97, 0.0, 0.0], [-5.485, 9.5, 0.0], [0.0, 0.0, 25.453]], "sites_fractional": [["W", 0.1691, 0.6548, 0.0689], ["S", 0.8367, 0.3207, 0.0082], ["S", 0.836, 0.3219, 0.1311], ["W", 0.3361, 0.9881, 0.0695], ["S", 0.0019, 0.6549, 0.0078], ["S", 0.0025, 0.6542, 0.1302], ["W", 0.1709, 0.1551, 0.0709], ["S", 0.8366, 0.822, 0.0082], ["S", 0.8356, 0.822, 0.131], ["W", 0.3361, 0.4885, 0.0697], ["S", 0.0063, 0.1563, 0.0098], ["S", 0.0017, 0.1544, 0.1313], ["W", 0.5021, 0.8209, 0.0688], ["S", 0.1694, 0.4879, 0.0082], ["S", 0.17, 0.4904, 0.1309], ["W", 0.5025, 0.3213, 0.0705], ["S", 0.1693, 0.9891, 0.0088], ["S", 0.1693, 0.9867, 0.1314], ["W", 0.6695, 0.6554, 0.0695], ["S", 0.3362, 0.3211, 0.0091], ["S", 0.3365, 0.3232, 0.132], ["W", 0.8362, 0.9879, 0.0694], ["S", 0.5027, 0.6542, 0.0078], ["S", 0.5029, 0.6562, 0.1307], ["W", 0.6697, 0.1547, 0.0695], ["S", 0.3362, 0.8222, 0.0074], ["S", 0.3353, 0.8207, 0.1298], ["W", 0.8359, 0.4877, 0.0693], ["S", 0.5029, 0.1558, 0.0088], ["S", 0.503, 0.1536, 0.1312], ["W", 0.0021, 0.8214, 0.0698], ["S", 0.6686, 0.4877, 0.0084], ["S", 0.6704, 0.4893, 0.1309], ["W", 0.0034, 0.3224, 0.0701], ["S", 0.6703, 0.988, 0.0082], ["S", 0.6678, 0.9865, 0.1299], ["O", 0.7922, 0.0864, 0.8117], ["O", 0.2998, 0.5989, 0.5421], ["O", 0.8575, 0.3751, 0.8816], ["O", 0.5684, 0.9456, 0.6581], ["O", 0.6797, 0.7838, 0.2895], ["Sn", 0.5899, 0.0927, 0.4947], ["Sn", 0.6377, 0.9416, 0.2797], ["Nb", 0.0835, 0.6986, 0.4027], ["O", 0.8054, 0.0952, 0.2366], ["O", 0.3662, 0.4612, 0.6217], ["O", 0.1116, 0.8718, 0.4251], ["Nb", 0.0191, 0.274, 0.7317], ["O", 0.3773, 0.9737, 0.4856], ["O", 0.1501, 0.6803, 0.3355], ["O", 0.2883, 0.6492, 0.8428], ["Sn", 0.4559, 0.2461, 0.6945], ["O", 0.0409, 0.9789, 0.6348], ["O", 0.8675, 0.1023, 0.9084], ["Nb", 0.2326, 0.5114, 0.6162], ["O", 0.8739, 0.9117, 0.5104], ["O", 0.0331, 0.9998, 0.8449], ["O", 0.9297, 0.5365, 0.4226], ["O", 0.2912, 0.3413, 0.3664], ["Sn", 0.4662, 0.3209, 0.3462], ["O", 0.3164, 0.0914, 0.7334], ["O", 0.7624, 0.6946, 0.687], ["O", 0.1229, 0.3793, 0.7947], ["O", 0.7232, 0.5235, 0.7901], ["O", 0.6433, 0.1415, 0.5745], ["O", 0.9372, 0.082, 0.4172], ["O", 0.057, 0.3232, 0.348], ["O", 0.749, 0.8085, 0.3928], ["Sn", 0.57, 0.5905, 0.645], ["Sn", 0.739, 0.1695, 0.8737], ["O", 0.6251, 0.7587, 0.5952], ["O", 0.4867, 0.5559, 0.8139], ["O", 0.1559, 0.7335, 0.2358], ["Sn", 0.7324, 0.4201, 0.4549], ["Sn", 0.9789, 0.6282, 0.2769], ["Nb", 0.7279, 0.701, 0.5357], ["O", 0.8923, 0.7419, 0.5787], ["Sn", 0.2603, 0.0521, 0.4593], ["O", 0.0342, 0.6944, 0.6527], ["O", 0.1232, 0.3912, 0.6766], ["O", 0.8335, 0.0246, 0.6007], ["O", 0.1624, 0.0208, 0.5302], ["O", 0.6996, 0.8193, 0.8965], ["O", 0.7482, 0.7965, 0.7879], ["O", 0.7419, 0.1086, 0.3288], ["O", 0.6161, 0.2122, 0.7023], ["O", 0.5565, 0.5096, 0.307], ["O", 0.2326, 0.6997, 0.4434], ["O", 0.5637, 0.2266, 0.3151], ["O", 0.0119, 0.6264, 0.8148], ["O", 0.7605, 0.6004, 0.4869], ["O", 0.5183, 0.6728, 0.7105], ["O", 0.6589, 0.2272, 0.8092], ["Nb", 0.6883, 0.1307, 0.7462], ["Nb", 0.2021, 0.7424, 0.8092], ["O", 0.2433, 0.9238, 0.8239], ["O", 0.0817, 0.315, 0.2453], ["O", 0.2546, 0.4107, 0.9011], ["O", 0.8769, 0.4221, 0.2784], ["Sn", 0.6227, 0.324, 0.5814], ["Sn", 0.1675, 0.0517, 0.7858], ["O", 0.8378, 0.6574, 0.2388], ["O", 0.3279, 0.2718, 0.2754], ["Nb", 0.9637, 0.8072, 0.6743], ["O", 0.3137, 0.6858, 0.6442], ["O", 0.629, 0.7617, 0.4871], ["Sn", 0.9124, 0.2678, 0.289], ["Sn", 0.5645, 0.0977, 0.3691], ["O", 0.2957, 0.2659, 0.8155], ["Sn", 0.7192, 0.6469, 0.3475], ["Nb", 0.6342, 0.6178, 0.765], ["O", 0.5666, 0.2781, 0.5052], ["O", 0.0425, 0.4473, 0.5839], ["O", 0.7897, 0.4434, 0.623], ["O", 0.0807, 0.1495, 0.7424], ["Sn", 0.9438, 0.2931, 0.5281], ["Sn", 0.9559, 0.5852, 0.5836], ["O", 0.3996, 0.1354, 0.3973], ["O", 0.8857, 0.3439, 0.7539], ["O", 0.7841, 0.1023, 0.5024], ["O", 0.921, 0.6945, 0.3424], ["Sn", 0.316, 0.7558, 0.2792], ["O", 0.5025, 0.8852, 0.537], ["Sn", 0.8378, 0.9477, 0.8449], ["O", 0.6346, 0.4632, 0.3962], ["O", 0.6871, 0.2271, 0.4282], ["Nb", 0.2859, 0.4648, 0.8366], ["O", 0.5383, 0.9473, 0.7604], ["Sn", 0.8379, 0.4375, 0.8101], ["O", 0.1409, 0.7264, 0.5452], ["Sn", 0.435, 0.7969, 0.7072], ["O", 0.0631, 0.2102, 0.5548], ["O", 0.4428, 0.2346, 0.6186], ["O", 0.6063, 0.9675, 0.4278], ["O", 0.4817, 0.8583, 0.2296], ["O", 0.8345, 0.1281, 0.7069], ["O", 0.0388, 0.8699, 0.7387], ["O", 0.2511, 0.7335, 0.7407], ["Nb", 0.1005, 0.2535, 0.4155], ["Sn", 0.2382, 0.3921, 0.2965], ["Nb", 0.3025, 0.7534, 0.5135], ["O", 0.2146, 0.2033, 0.4522], ["O", 0.5354, 0.4507, 0.7062], ["O", 0.6171, 0.5231, 0.5765], ["Nb", 0.6487, 0.959, 0.5942], ["O", 0.5583, 0.0403, 0.9064], ["Nb", 0.7488, 0.9225, 0.4468], ["O", 0.8494, 0.4157, 0.52], ["O", 0.4683, 0.906, 0.3299], ["O", 0.0646, 0.3583, 0.4628], ["Nb", 0.0156, 0.0231, 0.5641], ["O", 0.3459, 0.5947, 0.2866], ["H", 0.7738, 0.5749, 0.219], ["H", 0.3746, 0.2882, 0.2418], ["H", 0.6023, 0.7017, 0.2725], ["H", 0.858, 0.0868, 0.2075], ["H", 0.9643, 0.1785, 0.9082], ["H", 0.375, 0.2719, 0.8342], ["H", 0.4842, 0.0301, 0.883], ["H", 0.6292, 0.7362, 0.8785]]}, "structure_after_r2scan": {"lattice_angstrom": [[10.97, 0.0, 0.0], [-5.485, 9.5, 0.0], [0.0, 0.0, 25.453]], "sites_fractional": [["W", 0.1388, 0.5945, 0.0732], ["S", 0.8054, 0.2611, 0.0121], ["S", 0.8063, 0.2626, 0.1351], ["W", 0.3057, 0.9278, 0.0746], ["S", 0.9721, 0.5955, 0.0119], ["S", 0.9722, 0.5939, 0.1354], ["W", 0.1406, 0.0945, 0.0749], ["S", 0.8065, 0.7611, 0.0122], ["S", 0.8057, 0.7619, 0.1356], ["W", 0.3057, 0.4284, 0.0738], ["S", 0.9752, 0.0944, 0.0133], ["S", 0.9725, 0.095, 0.1352], ["W", 0.4726, 0.7613, 0.0734], ["S", 0.1393, 0.4279, 0.0116], ["S", 0.1394, 0.4295, 0.1349], ["W", 0.4727, 0.2615, 0.0749], ["S", 0.1397, 0.9284, 0.0128], ["S", 0.1393, 0.9273, 0.1364], ["W", 0.6393, 0.5952, 0.0739], ["S", 0.3063, 0.2609, 0.0129], ["S", 0.3064, 0.2629, 0.1363], ["W", 0.8059, 0.9275, 0.0735], ["S", 0.4725, 0.5943, 0.0119], ["S", 0.4724, 0.5953, 0.1356], ["W", 0.6388, 0.0945, 0.0739], ["S", 0.3059, 0.7622, 0.0118], ["S", 0.3053, 0.7592, 0.1347], ["W", 0.8059, 0.4286, 0.0736], ["S", 0.4711, 0.095, 0.0132], ["S", 0.4729, 0.0942, 0.1364], ["W", 0.9726, 0.7615, 0.0743], ["S", 0.638, 0.4274, 0.0125], ["S", 0.6407, 0.4296, 0.136], ["W", 0.9732, 0.2623, 0.0737], ["S", 0.6398, 0.9285, 0.0119], ["S", 0.6393, 0.9269, 0.1346], ["O", 0.8091, 0.1068, 0.8114], ["O", 0.3079, 0.6139, 0.5388], ["O", 0.8904, 0.4083, 0.8785], ["O", 0.5735, 0.9602, 0.6542], ["O", 0.6591, 0.7904, 0.2877], ["Sn", 0.5991, 0.1101, 0.4918], ["Sn", 0.6341, 0.9576, 0.2765], ["Nb", 0.0904, 0.7165, 0.4035], ["O", 0.8131, 0.0977, 0.2369], ["O", 0.379, 0.4798, 0.6192], ["O", 0.1212, 0.8905, 0.4258], ["Nb", 0.0304, 0.2925, 0.7285], ["O", 0.3873, 0.9925, 0.4844], ["O", 0.1546, 0.6918, 0.3364], ["O", 0.3031, 0.6746, 0.839], ["Sn", 0.4704, 0.2662, 0.6924], ["O", 0.0454, 0.9955, 0.6323], ["O", 0.9043, 0.1346, 0.9058], ["Nb", 0.2431, 0.5272, 0.613], ["O", 0.885, 0.9292, 0.5066], ["O", 0.0527, 0.0199, 0.8425], ["O", 0.9402, 0.5551, 0.426], ["O", 0.296, 0.3614, 0.3679], ["Sn", 0.4674, 0.3345, 0.3461], ["O", 0.3183, 0.1069, 0.7247], ["O", 0.7752, 0.7142, 0.6847], ["O", 0.1399, 0.4042, 0.7891], ["O", 0.7346, 0.541, 0.7885], ["O", 0.6513, 0.1584, 0.5717], ["O", 0.9439, 0.0983, 0.4145], ["O", 0.0606, 0.336, 0.3466], ["O", 0.7521, 0.8213, 0.3887], ["Sn", 0.5815, 0.6082, 0.6429], ["Sn", 0.7751, 0.2026, 0.8745], ["O", 0.6349, 0.7741, 0.5923], ["O", 0.5008, 0.5776, 0.8107], ["O", 0.1458, 0.7506, 0.2377], ["Sn", 0.7376, 0.4365, 0.452], ["Sn", 0.9784, 0.6363, 0.2812], ["Nb", 0.7367, 0.7201, 0.5334], ["O", 0.9046, 0.76, 0.574], ["Sn", 0.269, 0.0707, 0.4594], ["O", 0.0464, 0.7145, 0.6508], ["O", 0.1318, 0.4038, 0.6715], ["O", 0.841, 0.0412, 0.5974], ["O", 0.1737, 0.0408, 0.5302], ["O", 0.728, 0.8446, 0.8974], ["O", 0.7648, 0.818, 0.7869], ["O", 0.7421, 0.1241, 0.3259], ["O", 0.6257, 0.2285, 0.7044], ["O", 0.5396, 0.5226, 0.3092], ["O", 0.2451, 0.7194, 0.4411], ["O", 0.5638, 0.2414, 0.313], ["O", 0.0252, 0.6524, 0.8098], ["O", 0.7563, 0.6114, 0.4842], ["O", 0.5322, 0.6925, 0.7082], ["O", 0.6803, 0.2497, 0.811], ["Nb", 0.7016, 0.1487, 0.7478], ["Nb", 0.216, 0.7668, 0.8056], ["O", 0.2621, 0.9499, 0.8195], ["O", 0.0892, 0.3249, 0.2448], ["O", 0.2618, 0.4274, 0.8954], ["O", 0.8834, 0.4319, 0.2776], ["Sn", 0.639, 0.3456, 0.5779], ["Sn", 0.1843, 0.0744, 0.7827], ["O", 0.8068, 0.6502, 0.2596], ["O", 0.3203, 0.2741, 0.2791], ["Nb", 0.9757, 0.8271, 0.6729], ["O", 0.3229, 0.6994, 0.6426], ["O", 0.6395, 0.7836, 0.4852], ["Sn", 0.9185, 0.2763, 0.2866], ["Sn", 0.5685, 0.1144, 0.367], ["O", 0.3138, 0.2854, 0.8104], ["Sn", 0.7233, 0.6609, 0.34], ["Nb", 0.6506, 0.6399, 0.7633], ["O", 0.5724, 0.2936, 0.5025], ["O", 0.0512, 0.4657, 0.5806], ["O", 0.8031, 0.461, 0.622], ["O", 0.0894, 0.1666, 0.7406], ["Sn", 0.9504, 0.3097, 0.5262], ["Sn", 0.9679, 0.6051, 0.5826], ["O", 0.4061, 0.1544, 0.3969], ["O", 0.8998, 0.3645, 0.7515], ["O", 0.7914, 0.1196, 0.4996], ["O", 0.9299, 0.7106, 0.3465], ["Sn", 0.3122, 0.7734, 0.2781], ["O", 0.5114, 0.9, 0.5342], ["Sn", 0.8587, 0.9702, 0.8439], ["O", 0.6469, 0.4779, 0.3906], ["O", 0.6943, 0.2443, 0.4255], ["Nb", 0.2996, 0.4909, 0.8324], ["O", 0.5523, 0.9624, 0.7588], ["Sn", 0.8552, 0.4609, 0.8077], ["O", 0.1507, 0.7434, 0.5428], ["Sn", 0.4473, 0.8145, 0.7051], ["O", 0.0706, 0.2284, 0.5528], ["O", 0.4613, 0.2547, 0.6165], ["O", 0.613, 0.985, 0.4251], ["O", 0.4734, 0.8802, 0.2281], ["O", 0.8426, 0.1449, 0.7062], ["O", 0.0508, 0.8892, 0.7369], ["O", 0.2636, 0.7581, 0.7367], ["Nb", 0.1076, 0.2712, 0.4144], ["Sn", 0.2452, 0.4095, 0.2967], ["Nb", 0.3122, 0.7698, 0.511], ["O", 0.2174, 0.2174, 0.4521], ["O", 0.549, 0.4704, 0.7038], ["O", 0.6303, 0.5405, 0.5754], ["Nb", 0.6563, 0.9771, 0.5908], ["O", 0.6024, 0.0758, 0.9117], ["Nb", 0.7576, 0.939, 0.4423], ["O", 0.8494, 0.4271, 0.5191], ["O", 0.4666, 0.923, 0.3289], ["O", 0.0702, 0.3762, 0.4613], ["Nb", 0.0224, 0.0399, 0.5616], ["O", 0.3422, 0.6111, 0.283], ["H", 0.7378, 0.5786, 0.2365], ["H", 0.3512, 0.2687, 0.2441], ["H", 0.5645, 0.7102, 0.2812], ["H", 0.8633, 0.083, 0.2081], ["H", 0.003, 0.2079, 0.906], ["H", 0.3884, 0.2913, 0.8324], ["H", 0.5238, 0.0716, 0.8929], ["H", 0.6563, 0.7598, 0.8806]]}, "definitions": "The barrier for holes is the channel's valence edge less the insulator's, and that for electrons is the insulator's conduction edge less the channel's. By our own rule, the glass's valence edge passes over one filled level for every 20 anions, which in oxides usually puts it 0.2 to 0.7 eV under the highest, and with nitrogen can put it further. Its conduction edge passes over up to as many empty levels that are spread over fewer than ten atoms.", "run_times": ["r²SCAN and HSE06 on the channel in our DFT code, 2 runs (3 to 12 atoms): 22 to 28 s each on 16 vCPUs (AMD EPYC, Intel Xeon).", "melt, quench and vibrations of the glass with PET-MAD, 6 runs (112 atoms): 1,135 to 2,497 s each on 4 vCPUs (AMD EPYC, Intel Xeon).", "r²SCAN relaxation of the glass in our DFT code, 6 runs (112 atoms): 429 to 969 s each on 16 vCPUs (AMD EPYC, Intel Xeon).", "levels of the glass in our DFT code, once with HSE06 and twice with dielectric-dependent PBE0, 6 runs (112 atoms): 413 to 642 s each on 16 vCPUs (AMD EPYC).", "melt and quench of the film with PET-MAD, 16 runs (124 atoms): 778 to 4,489 s each on 4 vCPUs (AMD EPYC, Intel Xeon).", "relaxation of the sheet on the film with PET-MAD and D3, 16 runs (160 atoms): 489 to 1,109 s each on 4 vCPUs (AMD EPYC).", "r²SCAN+rVV10 relaxation of the stack in our DFT code, 16 runs (160 atoms): 60 to 154 s each on 16 vCPUs (AMD EPYC, Intel Xeon)."]}